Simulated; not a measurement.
{"formula": "SnTa3S8", "space_group": "P6_3mc", "property": "electric field gradients and quadrupole couplings", "method": {"name": "r²SCAN", "program": "dft", "known_error": "In our tests on 74 crystals, 83 quadrupole couplings of various elements lay typically 10% from the measured ones, and within 25% four times in five, though small ones can be far off."}, "notes": ["The gradients are for atoms at rest. Vzz is the tensor's principal value of largest size. A coupling is the size of eQVzz/h, for the isotope's tabulated quadrupole moment Q (Stone, IAEA, INDC(NDS)-0833, 2021). A site's number counts its element's sites in the structure's order.", "Spin–orbit coupling is left out, which can move the gradients at and beside Sn and Ta. In our tests it moved some heavy elements' by next to nothing, and Bi's in Bi₂Se₃ by over half."], "caution": "Some of these results are doubtful; see the notes after them.", "values": {"sites": {"Sn": {"Vzz_1e21_V_per_m2": -3.04, "asymmetry": 0.0}, "Ta": {"Vzz_1e21_V_per_m2": 12.4, "asymmetry": 0.6, "isotope": "181Ta", "quadrupole_coupling_size_MHz": 952, "highest_NQR_line_MHz": 196}, "S1": {"Vzz_1e21_V_per_m2": -1.81, "asymmetry": 0.0, "Vzz_axis": "along c", "isotope": "33S", "quadrupole_coupling_size_MHz": 3.04, "highest_NQR_line_MHz": 1.52}, "S2": {"Vzz_1e21_V_per_m2": -1.36, "asymmetry": 0.0, "Vzz_axis": "along c", "isotope": "33S", "quadrupole_coupling_size_MHz": 2.29, "highest_NQR_line_MHz": 1.14}, "S3": {"Vzz_1e21_V_per_m2": 4.38, "asymmetry": 0.81, "Vzz_axis": "at 47° to its shortest bond (to Ta)", "isotope": "33S", "quadrupole_coupling_size_MHz": 7.34, "highest_NQR_line_MHz": 4.05}, "S4": {"Vzz_1e21_V_per_m2": 3.82, "asymmetry": 0.69, "Vzz_axis": "at 73° to its shortest bond (to Ta)", "isotope": "33S", "quadrupole_coupling_size_MHz": 6.41, "highest_NQR_line_MHz": 3.45}}}, "structure": {"cell": {"a": 6.99, "c": 12.741}, "sites": [["Sn", "2b", "1/3", "2/3", 0], ["Ta", "6c", 0.1651, 0.8349, 0.2479], ["S", "2a", 0, 0, 0.1307], ["S", "2b", "1/3", "2/3", 0.3607], ["S", "6c", 0.1602, 0.8398, 0.856], ["S", "6c", 0.5011, 0.4989, 0.6344]], "relaxed_in": "r²SCAN", "starting_structure": "a calculated one from the Alexandria database"}, "ground_state": {"method": "r²SCAN", "program": "dft", "energy_above_hull_meV_per_atom": 59, "magnetic_order": "none"}, "notes_on_the_results": {"notes": ["By Löwdin's projections, S1's p orbital along the axis of Vzz holds 1.55 electrons, and the two across it 1.47 each on average; S3's p orbital along the axis of Vzz holds 1.45 electrons, and the two across it 1.55 each on average; S4's p orbital along the axis of Vzz holds 1.44 electrons, and the two across it 1.55 each on average. These counts move charge from anions to cations, so they compare only between sites with like neighbours, and to about 0.03 electron. In our tests an imbalance of under 0.2 electron followed the gradient poorly.", "At Sn and Ta, a coarser mesh of k-points may change the gradient by up to a quarter, or by 0.04 × 10²¹ V/m² where it is small.", "Where the asymmetry is near 1, Vzz's sign and axis say little."]}, "run_times": {"this_property": ["r²SCAN single point with electric field gradients, 2 runs (24 atoms): 34 s (196 k-points) and 41 s (405 k-points) on 16 vCPUs (Intel Xeon).", "r²SCAN single point (24 atoms, 196 k-points): 12 s on 16 vCPUs (AMD EPYC).", "Together these used 23 vCPU-minutes."]}}